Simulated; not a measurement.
{"formula": "Sr2PtIn6", "space_group": "P-3m1", "property": "optical response and colour of a metal", "method": {"name": "r²SCAN", "program": "dft", "known_error": "In our tests on 21 metals, its reflectance near 633 nm missed the measured one by 4 percentage points in the median, but by 19 to 28 in copper, TiN and AuAl₂, and in an earlier test by 38 in VN."}, "notes": ["The spectrum is that of independent particles, without local fields or spin–orbit coupling. The free electrons' damping isn't calculated, but taken as 0.1 eV. The transitions between bands are smeared by 0.1 eV, and their lifetimes, which would smooth peaks and dips, are left out.", "A reflectance is a flat surface's at normal incidence, and the colour is that of its mirror reflection in daylight. They and ε are means over polarisations. The film is free-standing and has that mean ε, and the sunlight is AM1.5G. The sphere is far smaller than the wavelength, and a value for a range is a mean over photon energy. The dip is the lowest clear local minimum from 390 to 750 nm, and its place is only rough.", "The lowest plasmon is taken as the first energy at which ε₁ rises through zero with an ε₂ under 2, or under 5 if that zero is sharp. The strongest peak of energy loss can lie far higher. Over 8 eV ε₁ often grazes zero, so the plasmon can be many eV wide, and another zero could have counted. Its energy hasn't been tested against measurement."], "structure": {"cell": {"a": 6.587, "c": 6.276}, "sites": [["Sr", "2d", "1/3", "2/3", 0.1617], ["Pt", "1a", 0, 0, 0], ["In", "6i", 0.1715, 0.8285, 0.6873]], "relaxed_in": "r²SCAN", "starting_structure": "a calculated one from the Alexandria database"}, "values": {"unscreened_plasma_energy_of_free_electrons_eV": 4.48, "least_unscreened_plasma_energy_over_polarisations_eV": 4.36, "polarisation_of_plasmon_and_onset": "none, as they are those of the mean ε", "lowest_plasmon_eV": 11.16, "interband_onset_eV": null, "reflectance_percent": {"450 nm": 54, "550 nm": 62, "633 nm": 70, "650 nm": 70}, "permittivity_at_633_nm": {"ε1": -13, "ε2": 15}, "dip_in_reflectance": {"wavelength_nm": 420, "reflectance_percent": 51}, "interband_ε2": {"0.5 eV": 93, "0.75 eV": 61, "1 eV": 54, "1.25 eV": 40, "1.5 eV": 26, "2 eV": 14, "3 eV": 11, "5 eV": 4.4}, "plasmonic_quality_−ε1/ε2_at_633_nm": 0.86, "colour_CIELAB": {"L*": 83, "a*": 3, "b*": 9, "C*": 9}, "sunlight_absorbed_by_an_opaque_piece_percent": 31, "daylight_through_a_10_nm_film_percent": 31, "width_of_hyperbolic_range_eV": 0.0, "absorption_of_a_small_sphere_in_water_um2_per_um3": {"400 to 700 nm": 20, "700 to 1350 nm": 3.5}, "mean_interband_ε2_from_800_to_2500_nm": 51}, "ground_state": {"method": "r²SCAN", "program": "dft", "energy_above_hull_meV_per_atom": 90, "magnetic_order": "none"}, "notes_on_the_results": {"notes": ["The free electrons' plasma energy is 4.48 eV (4.5 across c and 4.4 along c). With the transitions between bands, the lowest plasmon lies at 11.16 eV, where the mean ε₁ rises through zero and ε₂, with the free electrons' part, is 0.52.", "The mean ε₂ of the transitions between bands is already over 1 at 0.3 eV, the lowest energy that is looked at, so no onset is given. A clear window, in which it stays under 1 just above the plasmon, is looked for only where the plasmon lies under 5 eV.", "At 633 nm, depending on the polarisation, it reflects 71% across c and 67% along c, a contrast of 4 points.", "The absorption of a small sphere of it in water has no strong, clear peak between 0.5 and 5 eV, but rises to 120 μm² per μm³ by 5 eV. The sphere's plasmon needs ε₁ near −3.5 and a small ε₂.", "From 2.95 eV to 3.19 eV, ε₁ is negative for one polarisation and positive for another. But to count as hyperbolic it has to be larger in size than ε₂ in both, and no such range is 0.05 eV wide. Within that stretch it comes nearest at 3.08 eV, where ε is −5.3 + 11i across c and 0.85 + 12i along c."]}, "run_times": {"this_property": ["r²SCAN single point with independent-particle optics (9 atoms, 336 k-points, 141 bands, k·p interpolation between the k-points): 4.0 min on 4 vCPUs (Intel Xeon)."]}}